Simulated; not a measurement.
{"material": "amorphous Si₈₇Mg₁₃ oxynitride with 43% N", "nominal_atomic_percent": {"Mg": 5.12, "N": 26.06, "O": 34.55, "Si": 34.26}, "how_its_cells_were_made": "The learned potential PET-MAD-S 1.6 cooled 6 melts of about 100 atoms (starting temperature 3700 to 4400 K) at 81 to 97 K/ps, with its pressure corrected to DFT's, to 45% of their starting temperature, and then to 300 K in a few ps. VASP, in r²SCAN+rVV10 without spin, then relaxed each glass's atoms and volume at 0 K. Springs kept the hot anions from pairing. So fast a quench leaves more disorder than a real glass has, and the composition may really crystallise or unmix.", "cell": "Number 5 of 6. One cell's values scatter about the glass's.", "atoms_in_the_cell": {"Mg": 5, "N": 26, "O": 34, "Si": 34}, "structure": {"method": "A learned potential's quench, last relaxed in r²SCAN+rVV10 by our DFT code.", "cubic_cell_side_angstrom": 10.793, "positions_angstrom": {"Mg": [[0.48, 9.65, 3.88], [5.11, 2.34, 0.64], [5.74, 10.37, 4.9], [2.36, 0.95, 6.02], [8.8, 6.31, 10.47]], "N": [[2.26, 8.59, 7.72], [2.82, 1.74, 4.19], [4.42, 8.59, 5.85], [8.74, 1.29, 2.73], [1.67, 0.24, 8.0], [10.27, 4.89, 9.79], [9.85, 3.98, 7.08], [7.66, 10.64, 5.42], [4.5, 5.91, 10.69], [5.62, 8.48, 0.34], [2.25, 6.84, 9.46], [7.48, 2.64, 5.93], [3.47, 1.79, 9.07], [7.03, 10.48, 1.89], [6.58, 6.34, 9.34], [4.64, 6.47, 4.44], [9.25, 9.31, 3.48], [2.01, 4.35, 0.33], [5.01, 0.48, 0.15], [5.08, 3.57, 4.64], [1.92, 7.83, 4.34], [5.08, 10.24, 8.2], [9.97, 10.55, 1.11], [6.62, 2.79, 1.81], [8.96, 6.65, 8.06], [8.52, 5.2, 5.01]], "O": [[7.69, 8.96, 7.93], [6.72, 8.46, 4.44], [4.59, 7.68, 8.53], [0.8, 2.46, 9.55], [7.24, 4.96, 0.48], [5.53, 1.07, 3.4], [1.49, 2.58, 7.09], [0.73, 8.53, 2.11], [3.9, 4.45, 2.49], [3.2, 4.48, 8.76], [10.43, 2.77, 0.91], [7.5, 0.84, 7.87], [0.64, 6.1, 7.45], [6.38, 5.26, 2.9], [10.59, 6.33, 3.36], [4.93, 1.36, 5.75], [3.14, 9.73, 9.96], [0.33, 2.77, 4.88], [9.79, 1.37, 6.58], [7.32, 4.67, 7.43], [0.75, 8.97, 10.29], [2.98, 6.36, 6.49], [9.41, 7.86, 0.57], [5.06, 3.35, 7.35], [8.86, 4.65, 2.36], [6.5, 6.92, 6.58], [0.66, 1.22, 2.77], [9.0, 8.18, 5.81], [10.43, 9.1, 7.72], [5.43, 3.56, 9.88], [7.26, 10.32, 10.04], [2.09, 6.27, 2.1], [1.42, 3.8, 2.89], [1.09, 10.23, 5.62]], "Si": [[5.79, 2.83, 6.03], [6.89, 10.28, 8.5], [7.29, 4.28, 1.98], [4.26, 3.25, 8.71], [10.17, 5.32, 8.16], [9.37, 5.39, 3.69], [1.8, 1.75, 8.55], [4.19, 8.89, 7.56], [7.03, 1.32, 2.48], [8.16, 1.1, 6.39], [2.95, 5.43, 10.11], [10.15, 1.38, 1.74], [6.17, 10.03, 0.47], [5.28, 7.39, 10.01], [4.98, 4.98, 3.65], [4.15, 0.18, 9.56], [8.7, 10.34, 2.3], [1.36, 2.38, 3.68], [8.25, 9.19, 4.79], [2.05, 6.8, 7.73], [0.4, 3.68, 10.55], [1.01, 9.78, 7.18], [5.74, 7.5, 5.3], [7.28, 6.22, 7.82], [8.33, 4.13, 6.25], [10.54, 8.95, 0.78], [2.1, 8.58, 9.56], [2.37, 4.69, 1.96], [5.94, 5.09, 10.29], [4.43, 2.02, 4.23], [9.08, 8.26, 7.42], [1.16, 7.21, 3.01], [10.75, 2.7, 6.46], [3.26, 7.3, 5.15]]}}, "density": {"method": "The volume that VASP's r²SCAN+rVV10 gave after the learned potential's quench.", "known_error": "It was 4% from the measured density (root mean square) in 45 oxide glasses and dense films.", "g_per_cm3": 2.62}, "thermal_conductivity": {"method": "Calculated by the harmonic theory of Allen and Feldman, in r²SCAN+rVV10 without spin, by our plane-wave PAW DFT code. That relaxed the cell's atoms again at its volume, to 0.003 eV/Å, and found its force constants by perturbation theory, at 500 eV and Γ. They were interpolated to 4×4×4 wavevectors, with the long-ranged forces of the Born charges. A mode's diffusivity sums its couplings to the others by the heat flux, and we gave that sum's delta function a Gaussian's standard deviation of 1.6 meV, which is four spacings of the lower half of the modes. The modes have Bose–Einstein statistics, and the structure is frozen at every temperature. Anharmonicity, the long free paths of sound waves, any electrons' heat and a film's interfaces are left out.", "known_error": "It usually reads low, and it failed its check on films. For about 55 bulk oxide glasses at room temperature, it gave a median 0.8 of the measured value, and 0.65 to 1.1 for eight in ten. About a quarter of those were measured as diffusivities, which we multiplied by our own heat capacities. For 19 oxide and nitride films the median was 0.8 too, but that range was 0.5 to 1.6, and it predicted the changes between one laboratory's films no better than assuming none. In–Zn and In–Ga–Zn oxides read 0.45 to 0.75, and no oxide of Hf or Zr could be checked. Other temperatures are nearly unchecked, and the cold values can be much lower still, as Si₃N₄'s was at 100 K.", "at_300_k_w_per_m_k": 1.09, "along_x_y_and_z_at_300_k_w_per_m_k": [1.16, 1.11, 1.02], "by_temperature_w_per_m_k": {"100 K": 0.466, "150 K": 0.701, "200 K": 0.873, "250 K": 1.0, "300 K": 1.09, "400 K": 1.22, "500 K": 1.3, "600 K": 1.35}}, "dielectric_response": {"method": "Perturbation theory in r²SCAN+rVV10 by our DFT code, on a shifted 2×2×2 mesh, with the ions' part from the harmonic modes at Γ. One soft mode can dominate that part in a cell.", "known_error": "These weren't themselves checked against measurements. In 356 oxide cells both constants were a median 2% above those of a method in VASP, whose static constant erred by about 25% against measured oxides. That one was 1.6 to 1.8 times too high for five of nine films with much La or Zr, and only 0.4 to 0.6 of the four highest measured constants, those of Nb₂O₅, SrTa₂O₆, LaLuO₃ and a bismuth borate.", "electronic_dielectric_constant": 2.96, "static_dielectric_constant": 6.72, "mean_born_charges_e": {"Mg": 2.05, "N": -2.15, "O": -1.87, "Si": 3.21}}, "run_times": ["r²SCAN+rVV10 relaxation, perturbation theory with a field and Allen–Feldman sums in our DFT code (99 atoms): 368 s on 16 vCPUs (AMD EPYC)."]}